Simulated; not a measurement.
{"formula": "CaGaSn", "space_group": "P3m1", "property": "Mössbauer parameters", "of": {"nucleus": "119Sn"}, "method": {"name": "r²SCAN", "program": "dft", "known_error": "In our tests its isomer shifts missed 27 measured ones by 0.12 mm/s on average, and its splittings were typically a quarter off, and too large for tin(II)."}, "notes": ["The parameters are for atoms at rest. Velocities are for the γ ray of 23.87 keV. The splitting has the sign of eQVzz, for the excited level's tabulated quadrupole moment Q of −132 mb (Stone, IAEA, INDC(NDS)-0833, 2021).", "The isomer shift is against CaSnO₃ or SnO₂, from the density at the nucleus by a straight line that is fitted to the measured shifts of 27 sites. How well it ranks similar crystals hasn't been tested.", "Spin–orbit coupling is left out, which can move the gradients at and beside Sn. In our tests it moved some heavy elements' by next to nothing, and Bi's in Bi₂Se₃ by over half."], "caution": "The crystal's structure or ground state is in some doubt; see the notes after the results.", "structure": {"cell": {"a": 4.433, "c": 4.596}, "sites": [["Ca", "1a", 0, 0, 0], ["Ga", "1b", "1/3", "2/3", 0.3873], ["Sn", "1c", "2/3", "1/3", 0.5527]], "relaxed_in": "r²SCAN", "starting_structure": "a calculated one from the Alexandria database"}, "values": {"sites": {"Sn": {"isomer_shift_mm_per_s": 1.91, "quadrupole_splitting_mm_per_s": -0.07, "Vzz_1e21_V_per_m2": 0.82, "asymmetry": 0, "Vzz_axis": "along c"}}}, "ground_state": {"method": "r²SCAN", "program": "dft", "energy_above_hull_meV_per_atom": 66, "magnetic_order": "none"}, "notes_on_the_results": {"notes": ["By Löwdin's projections, Sn's valence shell holds 1.27 s and 2.90 p electrons, of which the p orbital along the axis of Vzz holds 1.04 electrons, and the two across it 0.93 each on average. These counts move charge from anions to cations, so they compare only between sites with like neighbours, and to about 0.03 electron. In our tests an imbalance of under 0.2 electron followed the gradient poorly. In a few test crystals an s electron was worth about +3.6 mm/s of shift, and a p electron −0.4.", "The remaining notes are on the crystal's structure and ground state.", "The crystal lies 66 meV per atom above another structure of this formula, one from the Materials Project in space group P6_3/mmc."]}, "run_times": {"this_property": ["r²SCAN single point with electric field gradients (3 atoms, 14,112 k-points): 36 s on 16 vCPUs (Intel Xeon).", "r²SCAN single point with electric field gradients (3 atoms, 6,174 k-points): 27 s on 4 vCPUs (AMD EPYC).", "r²SCAN single point (3 atoms, 15×15×15 k-mesh): 25 s on 4 vCPUs (Intel Xeon).", "Together these used 13 vCPU-minutes."]}}